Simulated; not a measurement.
{"formula": "RbLiCe2S4", "space_group": "Cmcm", "property": "effective masses", "method": {"name": "r²SCAN+rVV10 without spin–orbit coupling or phonons, as the bare bands' conductivity masses, averaged over each edge's carriers at 300 K", "program": "The DFT code and BoltzTraP2 26.3.1", "known_error": "We have no test on magnets or on bands as narrow as its holes', whose masses depend strongly on the functional, and whose real carriers often hop as small polarons."}, "notes": ["A carrier's mass is the harmonic mean over directions.", "The distance to the next band is the least at one k-point, among the states within 0.1 eV of the edge.", "Spin–orbit coupling splits a degenerate valence top, and can make the holes' density-of-states mass lighter.", "The moments are held in their order, which a real crystal may have lost at 300 K. Another order, even of nearly the same energy, can halve or double a heavy mass.", "Values are capped at 50 mₑ. A heavier mass is only rough, and the interpolation's noise can make it far too light.", "The remaining notes are on the crystal's structure and ground state.", "r²SCAN leaves the 4f electron of trivalent Ce at the Fermi level, which can make an insulator a metal. A partly filled 4f shell has several states in r²SCAN, and a calculation can end in one that is up to 0.1 eV per atom above the lowest.", "Beside the open 4f shell of trivalent Ce, Eu or Yb, the gap in r²SCAN+rVV10 usually opens at the 4f levels, and was 4 to 8 times too narrow in our tests on five oxides.", "r²SCAN+rVV10 can choose the wrong magnetic order, or give one to a crystal that really has none."], "caution": "Some of these results are doubtful; see the notes after them.", "structure": {"cell": {"a": 4.199, "b": 13.987, "c": 14.279}, "sites": [["Rb", "4c", 0, 0.1064, 0.25], ["Li", "4c", 0, 0.8331, 0.25], ["Ce", "8f", 0, 0.3665, 0.0598], ["S", "4a", 0, 0, 0], ["S", "4c", 0, 0.4205, 0.25], ["S", "8f", 0, 0.2599, 0.6092]], "relaxed_in": "r²SCAN+rVV10", "starting_structure": "a calculated one from the Alexandria database"}, "values": {"electron_mass_mₑ": 1.0, "electron_masses_by_direction_mₑ": {"along a": 0.62, "along b": 0.99, "along c": 2.9}, "electron_density_of_states_mass_mₑ": 1.1, "effective_density_of_conduction_states_at_300_K_per_cm3": 3e+19, "distance_to_the_next_conduction_band_of_its_spin_eV": 0.0, "hole_mass_mₑ": "over 50", "hole_masses_by_direction_mₑ": {"along a": 26, "along b": "over 50", "along c": "over 50"}, "hole_density_of_states_mass_mₑ": 29, "effective_density_of_valence_states_at_300_K_per_cm3": 3.9e+21, "distance_to_the_next_valence_band_of_its_spin_eV": 0.0}, "ground_state": {"method": "r²SCAN+rVV10", "program": "dft", "energy_above_hull_meV_per_atom": 0, "magnetic_order": "antiferromagnetic", "kind_of_order_is_decided_in_this_method": false}, "notes_on_the_results": {"notes": ["Holes: 25.7 mₑ along a, 6400 along b and 12000 along c, with a harmonic mean of 77. Their density-of-states mass, with all bands and valleys, is 28.8 mₑ. Two bands of one spin meet at the edge, to within 5 meV.", "The gap of these bands, 0.42 eV, is well under HSE06's, 2.60, so their edges may be other states than the real ones, or have other shapes.", "The conduction band may be cerium's 4f, which r²SCAN misplaces.", "The magnetic cell is twice as large as the crystal's primitive cell. That folds the bands, so the next band can be the same one, brought from another wavevector.", "The remaining notes are on the crystal's structure and ground state.", "The magnetic order is undecided, since the states that were compared may fill their orbitals differently."]}, "run_times": {"this_property": ["r²SCAN+rVV10 single point with band energies, 9 runs (32 atoms, 24 k-points, spin-polarised): from 94 s (bands at 24 k-points) to 8.6 min (bands at 320 k-points) on 16 vCPUs, summing to 36 min.", "BoltzTraP2, band interpolation and Boltzmann transport (32 atoms, 16 bands, 289 irreducible k-points): 10 s on 4 vCPUs (AMD EPYC).", "Together these used 9.6 vCPU-hours."]}}